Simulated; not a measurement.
{"formula": "La2PtZn7", "space_group": "P-4m2", "property": "optical response and colour of a metal", "method": {"name": "r²SCAN", "program": "dft", "known_error": "In our tests on 21 metals, its reflectance near 633 nm missed the measured one by 4 percentage points in the median, but by 19 to 28 in copper, TiN and AuAl₂, and in an earlier test by 38 in VN."}, "notes": ["The spectrum is that of independent particles, without local fields or spin–orbit coupling. The free electrons' damping isn't calculated, but taken as 0.1 eV. The transitions between bands are smeared by 0.1 eV, and their lifetimes, which would smooth peaks and dips, are left out.", "A reflectance is a flat surface's at normal incidence, and the colour is that of its mirror reflection in daylight. They and ε are means over polarisations. The film is free-standing and has that mean ε, and the sunlight is AM1.5G. The sphere is far smaller than the wavelength, and a value for a range is a mean over photon energy.", "r²SCAN misplaces the f levels of La, so the transitions from or to them are unreliable.", "The lowest plasmon is taken as the first energy at which ε₁ rises through zero with an ε₂ under 2, or under 5 if that zero is sharp. The strongest peak of energy loss can lie far higher. Over 8 eV ε₁ often grazes zero, so the plasmon can be many eV wide, and another zero could have counted. Its energy hasn't been tested against measurement."], "values": {"unscreened_plasma_energy_of_free_electrons_eV": 4.29, "least_unscreened_plasma_energy_over_polarisations_eV": 3.3, "polarisation_of_plasmon_and_onset": "across c", "lowest_plasmon_eV": 12.54, "interband_onset_eV": null, "reflectance_percent": {"450 nm": 58, "550 nm": 59, "633 nm": 65, "650 nm": 67}, "permittivity_at_633_nm": {"ε1": -9.4, "ε2": 14}, "interband_ε2": {"0.5 eV": 111, "0.75 eV": 54, "1 eV": 36, "1.25 eV": 28, "1.5 eV": 23, "2 eV": 14, "3 eV": 6.7, "5 eV": 7.7}, "plasmonic_quality_−ε1/ε2_at_633_nm": 0.67, "colour_CIELAB": {"L*": 82, "a*": 1, "b*": 3, "C*": 3}, "sunlight_absorbed_by_an_opaque_piece_percent": 33, "daylight_through_a_10_nm_film_percent": 29, "width_of_hyperbolic_range_eV": 0.0, "absorption_of_a_small_sphere_in_water_um2_per_um3": {"400 to 700 nm": 24, "700 to 1350 nm": 4.4}, "mean_interband_ε2_from_800_to_2500_nm": 44}, "structure": {"cell": {"a": 4.378, "c": 10.083}, "sites": [["La", "2g", 0, 0.5, 0.2425], ["Pt", "1a", 0, 0, 0], ["Zn", "1b", 0.5, 0.5, 0], ["Zn", "1c", 0.5, 0.5, 0.5], ["Zn", "1d", 0, 0, 0.5], ["Zn", "2g", 0, 0.5, 0.6272], ["Zn", "2g", 0, 0.5, 0.8723]], "relaxed_in": "r²SCAN", "starting_structure": "a calculated one from the Alexandria database"}, "ground_state": {"method": "r²SCAN", "program": "dft", "energy_above_hull_meV_per_atom": 50, "magnetic_order": "none"}, "notes_on_the_results": {"notes": ["The free electrons' plasma energy is 4.29 eV (4.7 across c and 3.3 along c). The plasmon is given for light polarised across c, where the crystal conducts best. That polarisation's ε₁ first rises through zero at 3.47 eV, but with an ε₂ of 8.0 that is too damped to count as a plasmon. The lowest zero that is sharp, or has little loss, is the plasmon at 12.54 eV.", "Up to 8 eV, the mean ε₂ of the transitions between bands has a local peak of 10 at 4.0 eV. For light polarised across c, the ε₂ of the transitions between bands is already over 1 at 0.3 eV, the lowest energy that is looked at, so no onset is given. A clear window, in which it stays under 1 just above the plasmon, is looked for only where the plasmon lies under 5 eV.", "At 633 nm, depending on the polarisation, it reflects 64% across c and 66% along c, a contrast of 2 points.", "Between 0.5 and 5 eV, a small sphere of it in water absorbs with its most prominent peak at 3.11 eV, where its cross-section for each volume is 51 μm² per μm³ and ε is −2.8 + 5.8i for the polarisation that absorbs most. By 5 eV that cross-section has risen further, to 69. The sphere's plasmon needs ε₁ near −3.5 and a small ε₂.", "From 3.24 eV to 3.47 eV, ε₁ is negative for one polarisation and positive for another, and that is the widest of several such stretches. But to count as hyperbolic it has to be larger in size than ε₂ in both, and no such range is 0.05 eV wide. Within that stretch it comes nearest at 3.28 eV, where ε is −0.51 + 6.7i across c and 0.49 + 7.0i along c."]}, "run_times": {"this_property": ["r²SCAN single point with independent-particle optics (10 atoms, 294 k-points, 147-point k-mesh for the optics, 151 bands, k·p interpolation between the k-points): 85 s on 4 vCPUs (AMD EPYC)."]}}